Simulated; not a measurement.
{"formula": "PrCoGa", "space_group": "Pnma", "property": "magnetic moments under pressure", "method": {"name": "r²SCAN, from cells of slightly less and more volume with the shape and atoms relaxed, at 0 K", "program": "our DFT code", "known_error": "In our tests of r²SCAN on three strongly magnetic metals, the net moment's fall with pressure was within 12% of the measured one in two of them, but three times too small in YFe₂, and in 29 crystals whose d ln m/d ln V was 1 or more, another meta-GGA found no magnetic order in half, and typically differed by a factor of two in the rest; none of those tests used our PAW files with 4f in the core."}, "notes": ["The remaining notes are on the crystal's structure and ground state.", "Pr is calculated as trivalent, with its 4f electrons held in the core, so their moment and levels are left out. Its PAW file is pslibrary's, regenerated with an added f projector that was set by agreement with VASP.", "r²SCAN puts the magnetic metals Cr, Fe and Co too low in energy beside many of their compounds, so one that has been made can seem unstable, most of all where that element is among its competing phases.", "A non-collinear magnetic order, of which none was calculated, may be lower.", "r²SCAN can give a metal moments that are too large, or that the real one lacks, and can choose the wrong order."], "caution": "The crystal's structure or ground state is in some doubt; see the notes after the results.", "structure": {"cell": {"a": 7.616, "b": 4.611, "c": 6.777}, "sites": [["Pr", "4c", 0.0345, 0.25, 0.1832], ["Co", "4c", 0.3604, 0.25, 0.9298], ["Ga", "4c", 0.1862, 0.25, 0.6151]], "relaxed_in": "r²SCAN", "starting_structure": "a calculated one from the Materials Project"}, "values": {"log_moment_slope_with_log_volume": 1.16, "hydrostatic_bulk_modulus_GPa": 69.1}, "ground_state": {"method": "r²SCAN", "program": "our DFT code", "energy_above_hull_meV_per_atom": 90, "magnetic_order_without_4f_moments": "antiferromagnetic"}, "notes_on_the_results": {"notes": ["With 2% less and more volume (steps of 0.02 in ln V), and the shape and atoms relaxed, in the same magnetic order, the pressure changes by +1.44 and −1.33 GPa, which is a bulk modulus of 69.1 GPa. Each 1% of volume changes a by 0.30%, b by 0.30% and c by 0.40%.", "The integral of the spin density's size, which is 0.67 μB per atom, changes by −2.43% when squeezed and by +2.19% when stretched, so d ln m/d ln V is 1.16.", "The remaining notes are on the crystal's structure and ground state.", "The crystal's relaxation moved far from the starting structure.", "Another structure of this formula, one from OQMD in space group P4/nmm, lies 41 meV per atom below the crystal.", "In its magnetic order, a distortion strains the crystal by up to 0.3% and shifts atoms by up to 0.03 Å, which is averaged out in the structure that is given."]}, "run_times": {"this_property": ["Our DFT code, r²SCAN relaxation in a fixed cell, 7 runs (24 atoms, 200 k-points, spin-polarised): from 58 s (3 steps) to 2.6 min (4 steps) on 16 vCPUs (AMD EPYC), summing to 12 min."]}}